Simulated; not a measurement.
{"formula": "V3O7", "space_group": "Pmmn", "property": "band gap", "method": {"name": "HSE06, without phonons or spin–orbit coupling", "program": "dft", "known_error": "In our tests on seven magnetic oxides of Ti or V, HSE06's gap was 0.9 to 2.2 eV wider than the measured one."}, "notes": ["The least direct gap is taken within one spin.", "HSE06's band edges were sought on its k-mesh, at points where the ground state's bands lie at or near their edges, and where its own levels pointed to a narrower gap. So a place that symmetry doesn't fix is usually taken from those bands, and is only rough.", "HSE06 can hold up moments and open a false gap in a compound that is really a metal, as many with one d electron or a mixed valence are.", "Coordinates of k are in the reciprocal axes of the conventional cell.", "The remaining notes are on the crystal's structure and ground state.", "r²SCAN+U+rVV10 can choose the wrong magnetic order, or give one to a crystal that really has none.", "A U can give moments to a compound with one d electron that really has none, as it does the metal SrVO₃, and VO₂, whose ions really pair."], "caution": "The crystal's structure or ground state is in some doubt; see the notes after the results.", "structure": {"origin_choice": 2, "cell": {"a": 5.393, "b": 10.659, "c": 4.196}, "sites": [["V", "2a", 0.25, 0.25, 0.119], ["V", "4e", 0.25, 0.5234, 0.8878], ["O", "2a", 0.25, 0.25, 0.4976], ["O", "4e", 0.25, 0.5294, 0.5128], ["O", "8g", 0.0206, 0.1144, 0.9988]], "relaxed_in": "r²SCAN+U+rVV10 (U = 1 eV on V)", "starting_structure": "a calculated one from the Materials Project"}, "values": {"band_gap_eV": 2.19, "gap_type": "between opposite spins", "valence_top_at": "zone-boundary point k = (0.5, 0.5, 0.5)", "conduction_bottom_at": "near k = (0, 0, 0.2)", "least_direct_gap_eV": 2.43, "least_direct_gap_at": "Γ", "sizes_of_the_largest_moments_within_atomic_spheres_μB": {"V": 0.69, "O": 0.11}}, "ground_state": {"method": "r²SCAN+U+rVV10", "program": "dft", "energy_above_hull_meV_per_atom": 43, "band_gap_eV": 0.94, "magnetic_order": "ferromagnetic", "kind_of_order_is_decided_in_this_method": false}, "notes_on_the_results": {"notes": ["The valence top is in the majority spin, and the conduction bottom in the other.", "The remaining notes are on the crystal's structure and ground state.", "The crystal's relaxation began in space group Pnma with 40 atoms in the primitive cell, and ended within 0.03 Å of the higher symmetry of space group Pmmn.", "Another structure of this formula, one from the Materials Project in space group C2/c, lies 36 meV per atom below the crystal.", "The magnetic order is undecided, since the lowest states are too close to rank with confidence."]}, "run_times": {"this_property": ["HSE06 single point with band energies (20 atoms, 40 k-points, bands at 6 k-points, spin-polarised): 47 s on 16 vCPUs (AMD EPYC)."]}}